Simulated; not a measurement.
{"formula": "Zn3As2", "space_group": "P4_2/nmc", "property": "an insulator's optical gap, which is its quasiparticle gap less the exciton's binding", "method": {"name": "G₀W₀ with the Wannier–Mott model, starting from the crystal as relaxed in r²SCAN", "program": "dft", "as_run": ["Optical gap by G₀W₀, with the Wannier–Mott model in place of the Bethe–Salpeter equation, in the DFT code, from r²SCAN's states on its structure from r²SCAN. Spin–orbit coupling, phonons and the ions' screening are left out."], "by_quantity": ["optical gap: G₀W₀ and the Wannier–Mott model, for the lowest exciton, which may be dark or indirect; with the binding by the Wannier–Mott model"], "in_general": "The lowest singlet exciton's binding energy is taken off G₀W₀'s gap from r²SCAN, which copper can make 1 eV too low. Spin–orbit coupling, phonons and the ions' screening are left out. The result missed 45 measured optical gaps above 3 eV by 0.4 eV on average, against HSE06's 0.8. It was 0.3 eV too high in d⁰ and f⁰ oxides under 5 eV, probably partly because our basis is incomplete, and averaged 0.3 too low above 5 eV. The DFT code calculates the quasiparticle levels and solves the equation. Our own scripts extrapolate both in k-points and basis, subtract the binding from the gap, and use the Wannier–Mott formula for an exciton that is too wide.", "caveats": ["No parameter was fitted to measurement, but r²SCAN is G₀W₀'s usual start here because it came nearest to measured gaps in tests, which may have included this crystal."]}, "notes": ["Optical gap by G₀W₀, with the Wannier–Mott model in place of the Bethe–Salpeter equation, in the DFT code, from r²SCAN's states on its structure from r²SCAN. Spin–orbit coupling, phonons and the ions' screening are left out."], "caution": "Some of these results are doubtful; see the notes after them.", "structure": {"origin_choice": 2, "cell": {"a": 8.316, "c": 11.736}, "sites": [["Zn", "8g", 0.25, 0.0302, 0.136], ["Zn", "8g", 0.25, 0.5029, 0.3951], ["Zn", "8g", 0.25, 0.5285, 0.8607], ["As", "4c", 0.75, 0.25, 0.0022], ["As", "4d", 0.25, 0.25, 0.4962], ["As", "8f", 0.002, 0.998, 0.25]], "relaxed_in": "r²SCAN", "starting_structure": "a calculated one from the Materials Project"}, "values": {"optical_gap_by_G₀W₀_and_the_Wannier–Mott_model_in_eV": "0.57 (with the binding by the Wannier–Mott model)", "energy_of_the_lowest_direct_exciton_by_G₀W₀_and_the_Wannier–Mott_model_in_eV": 0.57, "excess_of_the_least_direct_gap_over_the_band_gap_by_G₀W₀_before_the_exciton_in_eV": 0, "binding_energy_of_the_exciton_that_the_optical_gap_counts_in_eV": "0.0 (by the Wannier–Mott model)", "band_gap_by_G₀W₀_before_the_exciton_in_eV": 0.57, "is_found_to_have_a_dark_or_weak_lowest_exciton_with_no_bright_line_within_0.4_eV_(counted_as_no_if_its_brightness_isn't_calculated)": false}, "notes_on_the_results": {"notes": ["Band gap by G₀W₀: 0.57 eV, direct, at Γ.", "The bands' curvature at r²SCAN's least direct gap suggests an exciton with a radius of 117 Å, too wide for the equation's k-meshes, so the equation wasn't tried. The Wannier–Mott model stands in, with r²SCAN's masses and an electronic permittivity of 14.71 by perturbation theory. It gives a binding energy of 0.00 eV. The exciton's brightness isn't calculated.", "Optical gap: 0.57 eV, with a numerical error of about 0.06 eV.", "In r²SCAN the edge states lie only 0.22 eV apart, which screens too strongly, so one step of GW from it is unreliable."], "on_the_method": {"caveats": ["The bands' curvature at r²SCAN's least direct gap suggests an exciton with a radius of 117 Å, too wide for the equation's k-meshes, so the equation wasn't tried. The Wannier–Mott model stands in, with r²SCAN's masses and an electronic permittivity of 14.71 by perturbation theory. It gives a binding energy of 0.00 eV."], "uncertainty_of_the_calculation": {"optical gap": "0.06 eV"}}}, "run_times": {"this_calculation": ["G₀W₀@r²SCAN quasiparticle energies with their ground state, 2 runs (40 atoms): 3.2 min (1 k-point, 2,343 bands, 105 eV screening cutoff) and 20 min (4 k-points, 2,107 bands, 100 eV screening cutoff) on 16 vCPUs.", "G₀W₀@r²SCAN quasiparticle energies with their ground state, 3 runs (40 atoms): from 8.6 min (1 k-point, 4,266 bands, 165 eV screening cutoff) to 86 min (1 k-point, 8,087 bands, 260 eV screening cutoff) on 60 vCPUs (AMD EPYC), summing to 1.8 h.", "G₀W₀@r²SCAN quasiparticle energies with their ground state (40 atoms, 1 k-point, 2,107 bands, 100 eV screening cutoff): 23 min on 4 vCPUs (AMD EPYC).", "r²SCAN single point with band energies, 2 runs (40 atoms): 36 s (36 k-points, bands at 1 k-point) and 55 s (64 k-points, bands at 53 k-points) on 16 vCPUs.", "r²SCAN DFPT permittivity and Born charges with their ground state (40 atoms, 96 k-points, 1,440-point k-mesh for the field's response in a reduced basis): 18 min on 32 vCPUs (AMD EPYC).", "Together these used 126 vCPU-hours."]}}